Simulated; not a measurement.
{"step": "CH3C(CH)CH* → CH3C(C)CH* + H*", "face": "ε-TaN(10-11)", "about": "Part of a network of reactions for the thermal atomic layer deposition of TaN on itself. The slab was cut from the crystal at rev-vdW-DF2's lattice (a = 5.210, c = 2.913 Å), and is 9.2 Å thick, with its lowest 58% of atoms held and N outermost. In rev-vdW-DF2 it had the lowest surface energy of 12 endings with the film's own formula, of 4 low-index faces that aren't polar, each in its smallest cell. In rev-vdW-DF2's tests of this slab with Cl, CO and an adatom, a finer k-mesh than the energies' moved an energy of adsorption by up to 0.02 eV (0.7%), a wider cell (where the site was the same) by 0.006 eV (0.3%), and more held layers by 0.03 eV (1.1%), where the percentages are of those energies' mean size. Vibrations are taken on a rigid slab, so by the reduced mass the stretch of a bond to one of its N, other than H's, can be a quarter or more too low. The film is taken to be this form of the crystal, though it may grow in another, or be amorphous.", "method": "Plane-wave PAW DFT in our DFT code. rev-vdW-DF2 made the structures and vibrations, from starts that learned potentials proposed, and r²SCAN+rVV10, optB88-vdW and RPBE are single points on those structures. optB88-vdW is close kin to rev-vdW-DF2, so their agreement shows little, and RPBE has no dispersion, so it binds large fragments too weakly. A star marks what is adsorbed. Each fragment is alone in its cell on a clean face, where a film that grows is crowded and rough. Energies are electronic, with no zero-point energy unless they say so. The slab is Ta48N48, with its lowest 56 atoms held, in a cell of 1.12 nm² by 27.5 Å, with a dipole correction. Its k-mesh is 2×2 shifted for structures and 3×3 shifted for energies, which are extrapolated from a Gaussian smearing of 0.2 eV. Each energy had a search for lower electronic states. rev-vdW-DF2's also tested for a magnet, and the other methods have spin only where it found one. Wavenumbers are with the slab held still, so by the reduced mass the stretch of a bond to one of its atoms is too low, by up to about half where that atom is much the lighter. Reactants and products are each at their lowest found, and apart, from runs that aren't among those timed here. Atoms count as bonded within 1.22 times the sum of their covalent radii plus 0.1 Å, and hollows of different stacking aren't told apart.", "search": "The learned potential PET-MAD began 18 scans and 40 guesses with the bonds half made, and refined the lowest, which it also tried at 24 other places. Another learned potential climbed from 32 copies of the lowest tops. A second search began from a low pose of CH3C(CH)CH* that DFT had relaxed, and DFT also tried pulling that apart. DFT tried 2 of the lowest paths, and a lower one may exist. Moves between sites and conformers are taken to be faster than the step. One calculator jumped between all these structures, which is the likely cause of any warning on its trajectory's energy.", "known_errors": ["Against 15 barriers of small molecules on Ru, Rh, Ir and NiAl, derived from measurements (three are those of functionals that match molecular beams, one of them RPBE), the mean absolute error was 0.41 eV (46% of the mean size) in rev-vdW-DF2, 0.50 (55%) in r²SCAN+rVV10, 0.35 (39%) in optB88-vdW and 0.16 (18%) in RPBE. On average rev-vdW-DF2 put the 7 from the gas 0.56 eV (77%) too low, the 5 splittings on the surface 0.29 eV (31%) too low and the 3 recombinations 0.28 eV (22%) too high. In rev-vdW-DF2, 29 differences between them of over 0.2 eV (0.87 on average) were 58% off, and 86% had the right sign. So rev-vdW-DF2 missed our pass mark (0.2 eV and 25%, with differences under 50% off and 85% right in sign). RPBE met it. Trends between faces are barely tested. No measured case had a halogen, a precursor or a large ligand, or was on Mo or a silicide.", "A random 162 steps were searched again on PET-MAD alone, about three times as hard and from another seed. In rev-vdW-DF2 its top was over 0.1 eV lower (about 14% of a typical barrier) in 24, and that much higher in 11. Only 10 of the lower ones were converged saddles that lead to the products, and those were at most 0.5 eV lower.", "As a test of the program alone, VASP made r²SCAN+rVV10 single points on the same structures for 1099 steps of smaller fragments without spin. Its barriers differed from our DFT code's by a mean 0.004 eV (0.6% of their mean size), and by at most 0.03."], "outcome": "The top is a saddle that was converged on DFT's forces, with a negative curvature along its mode. DFT relaxations from its two sides gave the structures before and after it. Those could stop at 0.05 eV/Å, so either may be a shelf and no true minimum.", "top_above_the_reactants_eV": {"rev-vdW-DF2": 0.94, "r²SCAN+rVV10": 1.11, "optB88-vdW": 1.01, "RPBE": 0.97, "range": "0.17 eV, 17% of their mean size (0.17 eV without RPBE)"}, "reaction_energy_eV": {"rev-vdW-DF2": -0.15, "r²SCAN+rVV10": -0.05, "optB88-vdW": -0.1, "RPBE": -0.11, "range": "0.10 eV, 98% of their mean size (0.10 eV without RPBE)", "signs": "agree"}, "rates": {"about": "By transition-state theory, at kT/h over the highest in free energy of the top and the two sides, with no tunnelling, diffusion or count of equivalent paths. Where two fragments meet, a constant is per site, and is to be multiplied by both coverages. The adsorbate's atoms vibrate harmonically on a rigid slab, with imaginary modes and those under 50 cm⁻¹ raised to that, which understates the entropy of what is loosely bound.", "°C": [200, 300, 400], "forward": {"rev-vdW-DF2_zero_point_change_to_the_top_eV": -0.13, "rev-vdW-DF2_prefactor_over_the_top_at_300_°C_per_s": "3.2e+12", "log10_rate_constant_per_s": {"rev-vdW-DF2": [3.9, 5.4, 6.5], "r²SCAN+rVV10": [2.0, 3.9, 5.2], "optB88-vdW": [3.1, 4.8, 6.0], "RPBE": [3.5, 5.1, 6.2], "range": [1.9, 1.5, 1.3], "range_without_RPBE": [1.9, 1.5, 1.3]}}, "backward": {"rev-vdW-DF2_zero_point_change_to_the_top_eV": -0.04, "rev-vdW-DF2_prefactor_over_the_top_at_300_°C_per_s": "6.3e+12", "log10_rate_constant_per_s": {"rev-vdW-DF2": [1.6, 3.6, 5.0], "r²SCAN+rVV10": [0.9, 3.0, 4.5], "optB88-vdW": [1.4, 3.4, 4.9], "RPBE": [1.7, 3.7, 5.1], "range": [0.8, 0.7, 0.6], "range_without_RPBE": [0.7, 0.6, 0.5]}}}, "in_rev-vdW-DF2": {"apart": {"CH3C(CH)CH*": "C to 2 Ta (×2); C to 1 Ta", "CH3C(C)CH*": "C to 3 Ta; C to 1 N and 1 Ta", "H*": "H to 2 Ta"}, "along_the_path": {"before": {"eV_against_the_top_on_the_structures_mesh": -0.29, "parting_C1–H2_Å": 1.16, "bonded": "C to 3 Ta; H to 1 Ta; C to 1 N and 1 Ta"}, "top": {"eV_against_the_top_on_the_structures_mesh": 0.0, "parting_C1–H2_Å": 1.6, "bonded": "C to 3 Ta; H to 1 Ta; C to 1 N and 1 Ta"}, "after": {"eV_against_the_top_on_the_structures_mesh": -0.46, "parting_C1–H2_Å": 2.65, "bonded": "C to 3 Ta; H to 1 Ta; C to 1 Ta; C to 1 N and 1 Ta"}}, "at_the_top": {"bonds_to_the_slab_Å": {"C1–Ta(s)": [2.21, 2.33, 2.36], "H2–Ta(s)": [1.87], "C4–N(s)": [1.41], "C4–Ta(s)": [2.35]}, "own_bonds_Å": {"C1–C3": 1.45, "C3–C4": 1.41, "C4–H5": 1.09, "C3–C6": 1.5, "C6–H7": 1.1, "C6–H8": 1.1, "C6–H9": 1.1}, "bader_charge_e": -0.86, "bader_charges_e": {"C1": -0.89, "H2": -0.25, "C3": -0.03, "C4": 0.15, "H5": 0.06, "C6": 0.03, "H7": 0.03, "H8": 0.03, "H9": 0.01}, "work_function_eV": {"clean": 4.28, "with_it": 3.93}, "d_band_centre_of_the_bonded_atoms_when_clean_eV": 0.9, "largest_move_of_a_slab_atom_Å": 0.23, "wavenumbers_cm-1": "837i 83 143 186 322 329 380 402 555 579 667 728 868 926 991 1003 1177 1287 1355 1375 1417 1440 1614 2931 2984 3025 3049", "structure_Å": "C1 0.00 0.00 0.49; H2 -0.01 1.37 1.31; C3 0.15 -1.04 1.50; C4 1.14 -2.03 1.33; H5 1.38 -2.75 2.12; C6 -0.71 -1.04 2.73; H7 -1.78 -0.95 2.47; H8 -0.46 -0.15 3.34; H9 -0.57 -1.94 3.34; Ta(s) 1.47 -0.46 -1.26; Ta(s) -1.91 -0.47 -0.81; Ta(s) 0.15 1.99 -0.44; Ta(s) 0.17 -3.06 -0.54; N(s) 1.91 -2.01 0.15"}}, "run_times": ["a search for a fragment's poses with the learned potential PET-MAD (105 atoms): 462 s on 16 vCPUs (AMD EPYC).", "a search for a step's saddles with the learned potential PET-MAD, 2 runs (105 atoms): 860 to 1,075 s each on 16 vCPUs (AMD EPYC, Intel Xeon).", "rev-vdW-DF2 search for a saddle and its ends in our DFT code, with the learned potential PET-MAD choosing the steps, 3 runs (105 atoms): 1,292 to 5,918 s each on 16 vCPUs (Intel Xeon).", "rev-vdW-DF2 relaxation of a slab in our DFT code (96 atoms): 72 s on 16 vCPUs (AMD EPYC).", "rev-vdW-DF2 single point on a slab in our DFT code, with a search for lower electronic states, 3 runs (96 to 105 atoms): 88 to 2,049 s each on 16 vCPUs (AMD EPYC, Intel Xeon).", "r²SCAN+rVV10 single point on a slab in our DFT code, with a search for lower electronic states, 2 runs (96 to 105 atoms): 280 to 281 s each on 16 vCPUs (AMD EPYC).", "optB88-vdW single point on a slab in our DFT code, with a search for lower electronic states, 2 runs (96 to 105 atoms): 127 to 493 s each on 16 vCPUs (Intel Xeon).", "RPBE single point on a slab in our DFT code, with a search for lower electronic states, 2 runs (96 to 105 atoms): 101 to 103 s each on 16 vCPUs (AMD EPYC, Intel Xeon).", "searches for saddles and their ends with a learned potential, and not DFT (105 atoms): 30 s on one shared H100.", "rev-vdW-DF2 force constants of an adsorbate by finite differences in our DFT code, 2 runs (105 atoms): 650 to 1,855 s each on 16 vCPUs (AMD EPYC, Intel Xeon)."]}